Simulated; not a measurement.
{"formula": "HoAgSn", "space_group": "P6_3mc", "property": "surface energy and work function", "of": {"face": "(1 0 -1 0)", "termination": "half a plane of Ho, with AgSn at 1.35 Å beneath it as cut"}, "method": {"name": "r²SCAN on a slab", "program": "our DFT code", "known_error": "In our r²SCAN tests, work functions were 0.2 eV too low on average and up to 0.7 (37 faces of 16 crystals), and five elements' mean surface energies within 21% of measurement; compounds' are untested."}, "notes": ["The surface stress is rough: in our test on one face of a metal, it went from 0.8 to 1.9 N/m with the mesh and the thickness.", "The cut leaves half of one plane on each side, and a face that ends in a whole plane can have very different values.", "The cut breaks 17.4 Ho–Ag (3.02 to 3.59 Å), 17.4 Ho–Sn (3.16 to 3.40 Å), 5.8 Ag–Sn (2.80 Å) and 5.8 Ho–Ho (3.69 Å) bonds per nm², for the two new faces together.", "The slab is bare and stoichiometric. A learned potential (PET-OMat) chose its cut and starting positions, from which r²SCAN relaxed it. A reconstruction may have been missed, and no other thickness was tried.", "The values leave out spin–orbit coupling.", "The remaining notes are on the crystal's structure and ground state.", "Ho is calculated as trivalent, with its 4f electrons held in the core, so their moment and levels are left out. Its PAW file is pslibrary's, regenerated with an added f projector that was set by agreement with VASP.", "The ground state's values with spin–orbit coupling are our DFT code's without it, plus the changes that VASP finds in r²SCAN, since our DFT code can't add it with our PAW files that hold 4f electrons in the core."], "caution": "The crystal's structure or ground state is in some doubt; see the notes after the results.", "values": {"surface_energy_J_per_m2": 1.46, "work_function_eV": 2.7, "tensile_surface_stress_averaged_over_directions_N_per_m": -0.7, "outer_atoms_move_out_from_slab_middle_A": {"Ho": -0.5}}, "structure": {"cell": {"a": 4.684, "c": 7.384}, "sites": [["Ho", "2a", 0, 0, 0], ["Ag", "2b", "1/3", "2/3", 0.1812], ["Sn", "2b", "1/3", "2/3", 0.7793]], "relaxed_in": "r²SCAN", "starting_structure": "a calculated one from the Materials Project", "slab": {"atoms": 24, "thickness_A": 16.2, "surface_cell": {"a": 4.68, "b": 7.38, "gamma": 90.0}}}, "ground_state": {"method": "r²SCAN", "program": "our DFT code", "energy_above_hull_meV_per_atom": 0, "magnetic_order_without_4f_moments": "none"}, "notes_on_the_results": {"notes": ["Another cut of this face gives 1.38 J/m².", "The remaining notes are on the crystal's structure and ground state.", "Learned potentials relaxed some other structures of this formula and put them higher, and DFT didn't calculate them, so one may still be lower."]}, "run_times": {"this_property": ["The learned potential PET-OMat, first guess at the structure, which DFT may not use (6 atoms): 12 s on 4 vCPUs (AMD EPYC).", "The learned potential PET-OMat, screening and relaxations of candidate slabs, 3 runs (at most 112 atoms): from 24 s (1 face) to 4.0 min (12 faces) on 16 vCPUs (AMD EPYC), summing to 5.4 min.", "Our DFT code, r²SCAN relaxation in a fixed cell, 6 runs (cell with vacuum): from 15 s (12 atoms, 64 k-points, 4 steps) to 5.0 min (60 atoms, 16 k-points, 6 steps) on 16 vCPUs (AMD EPYC), summing to 11 min.", "Our DFT code, r²SCAN single point, 7 runs: from 34 s (12 atoms, 756 k-points) to 4.2 min (60 atoms, 30 k-points, cell with vacuum) on 16 vCPUs, summing to 11 min.", "Our DFT code, r²SCAN single point, 4 runs: from 21 s (6 atoms, 1,296 k-points) to 85 s (6 atoms, 1,536 k-points) on 4 vCPUs (AMD EPYC), summing to 3.8 min.", "Together these used 7.4 vCPU-hours.", "These runs were for 6 cuts of its faces together."]}}